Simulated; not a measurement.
{"formula": "YMgTe2", "space_group": "Amm2", "property": "magnetic ground state among collinear orders", "method": {"name": "r²SCAN+rVV10", "program": "dft", "known_error": "On metals with no moment on V to Ni or in an f shell in our tests, it told rightly whether a magnet has a net moment or is an antiferromagnet in 4 of 7, gave moments to 7 of 18 that have no magnetic order, and made weak magnets' moments several times too large. Its competing phases and elements may have used any of our builds. Put on one zero, their energies agreed within 0.13 meV per atom in nine of ten, but about one magnetic run in fifty ended in another state."}, "notes": ["The moments are spins alone, and a site's is that within a sphere whose radius is about 0.4 of its atom's shortest bond.", "The values with spin–orbit coupling rest on a further run, with no atom moved and the spins started along c. All the others leave it out."], "caution": "Some of these results are doubtful; see the notes after them.", "structure": {"cell": {"a": 4.199, "b": 4.085, "c": 13.325}, "sites": [["Y", "2a", 0, 0, 0], ["Mg", "2b", 0.5, 0, 0.2087], ["Te", "2a", 0, 0, 0.6789], ["Te", "2b", 0.5, 0, 0.4191]], "relaxed_in": "r²SCAN+rVV10", "starting_structure": "a calculated one from the Alexandria database"}, "values": {"magnetic_order": "antiferromagnetic", "kind_of_order_is_decided_in_this_method": true, "net_moment_μB_per_formula_unit": 0.0, "site_moments_μB": {"Y": [0.17, -0.17], "Mg": [0.04, -0.04]}, "with_spin_orbit": {"sizes_of_spin_moments_μB": {"Y": 0.17}}, "without_it_on_the_same_k_points": {"sizes_of_spin_moments_μB": {"Y": 0.17}}, "list_of_orders": [{"order": "weak moments", "energy_meV_per_magnetic_atom": -10.4}, {"order": "no moments", "energy_meV_per_magnetic_atom": 0}]}, "ground_state": {"method": "r²SCAN+rVV10", "program": "dft", "energy_above_hull_meV_per_atom": 66}, "notes_on_the_results": {"notes": ["By their coarse meshes of k-points, the list's energies can be several meV off.", "Spins are opposed in all of the Y–Y pairs at 4.09 Å and in none at 4.20 Å. The spins form alternating (011) layers, 3.9 Å apart. Only some starts reach its moments, and DFT often gives such a metal moments that the real one lacks, so this one's may not be real.", "This is the lowest state found from seven collinear starts. The list's distances and energies, per Y, are from rougher runs with fewer k-points, on the structure relaxed from parallel spins. With the two compared states relaxed and with the full k-points, this state lies 15.7 meV per Y below the state without moments.", "The ground state's bands, in r²SCAN+rVV10, touch or overlap only slightly, and that functional can close a real gap."]}}